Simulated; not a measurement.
{"formula": "Hf(SO4)2", "space_group": "Pnma", "property": "dielectric response", "method": {"name": "r²SCAN perturbation theory, at 0 K", "program": "dft", "known_error": "In our tests against measurements, in r²SCAN, electronic permittivities under 5, in transition metals' compounds, were typically 10% off (4 crystals), and static ones under 20 were 4% off (85, mostly measured at room temperature)."}, "notes": ["The indices and the reflectance, at normal incidence, hold well below the gap and above the vibrations, and the polarisability is by Clausius and Mossotti's relation. A single permittivity is a mean over directions, and the single index and the reflectance follow from the mean electronic permittivity. The principal indices are listed lowest first, and the birefringence is their spread.", "Tensors have x along a and y in the plane of a and b, and a Born tensor is that of the atom at its site's listed position, with a row for each direction of the field. An element's sites are numbered in the structure's order.", "The listed frequencies are harmonic, at Γ and transverse, with each degenerate set given once. Stability away from Γ wasn't calculated.", "The values leave out spin–orbit coupling.", "The remaining notes are on the crystal's structure and ground state.", "The gap in r²SCAN is typically 20 to 30% too narrow, by our tests."], "structure": {"cell": {"a": 8.594, "b": 5.447, "c": 10.913}, "sites": [["Hf", "4c", 0.2448, 0.25, 0.1036], ["S", "4c", 0.1467, 0.25, 0.4072], ["S", "4c", 0.4986, 0.25, 0.6554], ["O", "4c", 0.07, 0.25, 0.9677], ["O", "4c", 0.1077, 0.25, 0.746], ["O", "4c", 0.2612, 0.25, 0.307], ["O", "4c", 0.4869, 0.25, 0.1428], ["O", "8d", 0.1057, 0.5327, 0.1621], ["O", "8d", 0.1674, 0.0287, 0.4825]], "relaxed_in": "r²SCAN", "starting_structure": "a calculated one from the Materials Cloud three-dimensional crystals database, as copied in the data set Massive Atomic Diversity"}, "values": {"static_permittivity": 10.0, "electronic_permittivity": 3.15, "ionic_permittivity": 6.85, "refractive_index": 1.78, "principal_refractive_indices": [1.752, 1.78, 1.794], "birefringence": 0.042, "reflectance_below_the_gap": 0.078, "electronic_polarisability_Å3_per_formula_unit": 12.7, "static_permittivity_tensor": [[9.47, 0, 0], [0, 11.6, 0], [0, 0, 8.93]], "electronic_permittivity_tensor": [[3.17, 0, 0], [0, 3.22, 0], [0, 0, 3.07]], "born_charges_e": [{"site": "Hf", "mean": 5.97, "tensor": [[6.04, 0, -0.3], [0, 6.21, 0], [0.1, 0, 5.66]]}, {"site": "S1", "mean": 4.45, "tensor": [[4.31, 0, 0.84], [0, 4.52, 0], [-0.62, 0, 4.52]]}, {"site": "S2", "mean": 4.34, "tensor": [[4.36, 0, -0.72], [0, 4.87, 0], [0.15, 0, 3.79]]}, {"site": "O1", "mean": -1.84, "tensor": [[-1.9, 0, -1.48], [0, -1.06, 0], [-1.04, 0, -2.55]]}, {"site": "O2", "mean": -1.3, "tensor": [[-1.34, 0, 0.42], [0, -1.08, 0], [0.58, 0, -1.49]]}, {"site": "O3", "mean": -1.79, "tensor": [[-1.41, 0, 0.48], [0, -1.0, 0], [0.85, 0, -2.94]]}, {"site": "O4", "mean": -1.94, "tensor": [[-3.69, 0, 0.4], [0, -0.99, 0], [0.09, 0, -1.13]]}, {"site": "O5", "mean": -2.04, "tensor": [[-1.99, 1.27, 0.15], [1.6, -3.06, -0.25], [0.17, -0.2, -1.08]]}, {"site": "O6", "mean": -1.9, "tensor": [[-1.18, 0.66, -0.58], [0.43, -2.67, 1.3], [-0.24, 1.16, -1.85]]}], "infrared_active_frequencies_cm-1": [82, 84, 86, 129, 137, 183, 193, 195, 201, 207, 222, 225, 233, 237, 251, 272, 272, 288, 318, 326, 421, 422, 426, 439, 451, 457, 578, 579, 600, 603, 620, 630, 635, 640, 649, 649, 1021, 1056, 1061, 1073, 1082, 1083, 1090, 1098, 1108, 1121, 1226, 1271, 1322, 1334], "permittivity_that_each_adds": [0.0, 0.02, 0.07, 0.02, 0.02, 1.51, 0.47, 1.22, 0.45, 1.15, 0.36, 0.03, 0.23, 0.02, 0.05, 0.0, 0.0, 0.0, 0.0, 0.03, 0.0, 0.0, 0.01, 0.01, 0.0, 0.01, 0.01, 0.05, 0.03, 0.0, 0.03, 0.01, 0.0, 0.03, 0.0, 0.0, 0.24, 0.01, 0.06, 0.0, 0.07, 0.18, 0.0, 0.02, 0.18, 0.13, 0.08, 0.02, 0.01, 0.02], "other_optical_frequencies_cm-1": [43, 49, 62, 82, 86, 97, 97, 98, 104, 112, 132, 134, 147, 155, 159, 176, 180, 193, 195, 197, 206, 217, 217, 218, 222, 234, 235, 238, 249, 260, 260, 267, 284, 296, 301, 303, 314, 425, 433, 441, 446, 452, 455, 456, 462, 479, 483, 582, 586, 607, 608, 617, 620, 620, 622, 634, 635, 637, 641, 641, 647, 1018, 1019, 1019, 1046, 1051, 1063, 1067, 1074, 1086, 1091, 1106, 1109, 1117, 1119, 1133, 1183, 1311, 1363], "highest_polar_longitudinal_frequency_cm-1": 1364}, "ground_state": {"method": "r²SCAN", "program": "dft", "energy_above_hull_meV_per_atom": 0, "magnetic_order": "none"}, "notes_on_the_results": {"notes": ["Of the 6.85 that the ions add to the mean permittivity, 1.51 comes from the vibration at 183 cm⁻¹ (kinetic energy 64% O and 30% Hf), 1.22 from that at 195 cm⁻¹ (48% O and 42% Hf) and 1.15 from that at 207 cm⁻¹ (56% O and 36% Hf). The polar vibrations' mean frequency, weighted by what each adds and taken over inverse squares, is 216 cm⁻¹. That leaves out those under 129 cm⁻¹, which together add only 0.09.", "The lowest optical vibration's kinetic energy is 47% O, 43% Hf and 11% S, and the highest one's 57% O and 43% S.", "The structure's symmetry forbids piezoelectricity."]}, "run_times": {"this_property": ["r²SCAN DFPT Γ-point phonons, permittivity and Born charges with their ground state (44 atoms, 24 k-points, further k-points of its own for the field's response): 2.4 min on 16 vCPUs (AMD EPYC)."]}}